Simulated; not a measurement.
{"formula": "Cu2AuF8", "space_group": "P-1", "property": "band gap", "method": {"name": "HSE06, without phonons or spin–orbit coupling", "program": "dft", "known_error": "In our tests on 44 magnetic insulators of 3d metals, HSE06 missed the measured gap, mostly an edge of absorption, by 0.7 eV on average, and was usually too wide."}, "notes": ["The least direct gap is taken within one spin.", "HSE06's band edges were sought on its k-mesh, at points where the ground state's bands lie at or near their edges, and where its own levels pointed to a narrower gap. So a place that symmetry doesn't fix is usually taken from those bands, and is only rough.", "HSE06 can hold up moments and open a false gap in a compound of more than divalent copper that is really a metal.", "HSE06 with spin–orbit coupling isn't set up here for magnets.", "Spin–orbit coupling, which is left out, may change this gap.", "Coordinates of k are in the reciprocal axes of the conventional cell.", "The remaining notes are on the crystal's structure and ground state.", "Without a U, r²SCAN+rVV10 can turn an insulating oxide or halide with moments into a metal.", "r²SCAN+rVV10 can give a metal moments that are too large, or that the real one lacks, and can choose the wrong order."], "caution": "The crystal's structure or ground state is in some doubt; see the notes after the results.", "values": {"band_gap_eV": 0.2, "gap_type": "indirect", "valence_top_at": "zone-boundary point k = (0, 0.5, 0)", "conduction_bottom_at": "near k = (0.08, 0.02, 0.11)", "least_direct_gap_eV": 0.31, "least_direct_gap_at": "near k = (0.12, −0.09, 0.15)", "band_gap_with_spin_orbit_eV": null}, "structure": {"cell": {"a": 5.025, "b": 5.269, "c": 5.693, "alpha": 83.41, "beta": 89.42, "gamma": 70.36}, "sites": [["Cu", "2i", 0.2457, 0.4995, 0.6283], ["Au", "1a", 0, 0, 0], ["F", "2i", 0.1356, 0.2838, 0.4183], ["F", "2i", 0.1815, 0.2691, 0.9093], ["F", "2i", 0.3035, 0.7386, 0.8464], ["F", "2i", 0.3682, 0.7026, 0.3585]], "relaxed_in": "r²SCAN+rVV10", "starting_structure": "a calculated one from the Alexandria database"}, "ground_state": {"method": "r²SCAN+rVV10", "program": "dft", "energy_above_hull_meV_per_atom": 30, "band_gap_eV": 0.0, "band_gap_with_spin_orbit_eV": 0.0, "magnetic_order": "ferromagnetic"}, "notes_on_the_results": {"notes": ["Both edges belong to the minority spin.", "Another state of the electrons lies only 1.3 meV per atom above this one in HSE06, and has a gap of about 0.1 eV, so the result hangs on a very small difference in energy.", "The remaining notes are on the crystal's structure and ground state.", "The crystal's relaxation began in space group C2/m with 11 atoms in the primitive cell, and didn't keep that symmetry.", "The crystal's strongest bonds, judged by their lengths, formed layers before its relaxation, and now form a three-dimensional network.", "The ground state's Fermi level lies about 0.2 eV above a gap of about 0.9 eV, with 1 electron between them for every 11 atoms."]}, "run_times": {"this_property": ["HSE06 single point with band energies, 5 runs (11 atoms, 120 k-points, spin-polarised): from 89 s (bands at 7 k-points) to 3.3 min (bands at 8 k-points) on 16 vCPUs (Intel Xeon), summing to 13 min.", "PBEsol+U single point (11 atoms, 3×3×3 k-mesh, spin-polarised): 16 s on 4 vCPUs (Intel Xeon).", "PBEsol+U single point (11 atoms, 3×3×3 k-mesh, spin-polarised): 6 s on 16 vCPUs (Intel Xeon).", "PBEsol+U search for the lowest filling of the orbitals (11 atoms, 3×3×3 k-mesh, spin-polarised, light settings): 1.7 min on 4 vCPUs (Intel Xeon).", "HSE06 single point with band energies (11 atoms, 120 k-points, bands at 8 k-points, spin-polarised): 13 min on 16 vCPUs (Intel Xeon).", "Together these used 7.1 vCPU-hours."]}}